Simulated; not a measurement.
{"material": "amorphous B₀.₇Sc₀.₃O₀.₉₁N₀.₃₉ on GaN", "family": "amorphous insulators on GaN and silicon carbide", "design": {"channel": "GaN", "host": "B", "guest": "Sc", "share": 0.3, "nitrogen": 0.3}, "what": "one cell of amorphous B₀.₇Sc₀.₃O₀.₉₁N₀.₃₉", "formula": "Sc17B39N22O51", "method": "Quenched from the melt with the learned potential PET-MAD, which also gave the vibrations, and relaxed with its cell in r²SCAN (our DFT code). The gap with vibrations is from one snapshot, so its difference from the gap at rest is noisy. A gap is at Γ. It passes over one filled level for every 20 anions, and up to as many empty ones that are spread over fewer than ten atoms. The optical permittivity is from r²SCAN in VASP.", "check_against_measurements": {"summary": "Barriers for holes were compared with 18 photoemission values from three groups, mostly of simple oxides on GaN. A change of insulator within one group's values was 0.63 eV off, against 1.03 eV for predicting no change, but among the metal oxides alone it was hardly better than predicting no change. Barriers for electrons failed the same check (1.6 eV off, no better than no change), and oxynitrides, the interface's own dipole and the other properties are unchecked.", "properties": {"barrier for holes": {"bar": "missed, with an error in a change of 0.63 eV, where 0.5 was allowed and predicting no change gives 1.03", "least_change_taken_as_resolved": "0.65 eV"}}, "failed": {"barrier for electrons": "an error in a change of 1.63 eV, against a bar of 0.50 and 1.60 for predicting no change"}}, "known_limit": "Against 12 measured cases on GaN and SiC, ten of this method's conduction edges were within about 0.8 eV, as often high as low. MgO's was about 3 eV too low, and that of an oxide of Al and Ti 1.5 eV too high. So a change in the barrier for electrons between insulators was no better than predicting none.", "caveats": ["By our own rule, a cell is partly crystallised if its cations' strongest Bragg peak is over half a perfect crystal's. Glassy ones have 0.15 to 0.4 of it, and some lie between.", "The hybrid's gaps of these glasses can miss those of real films by about 2 eV either way. Silica's is 9.9 eV against a measured 8.9 (Afanas'ev and Stesmans, 2000), and MgO's barriers on GaN are 2.3 eV for holes and 0.1 for electrons, against a measured 1.2 and 2.8 (Supardan and colleagues, 2019)."], "quench_ps": 14.7, "partly_crystallised": false, "density_g_cm3": 2.3, "optical_permittivity_zz": 3.026, "gap_ev": {"r2scan": 4.178, "hse06": 5.128, "dielectric_dependent_pbe0": 6.685, "dielectric_dependent_pbe0_with_vibrations": 6.258}, "cations": {"B": {"anions_around": 2.897, "median_bond_angstrom": 1.4}, "Sc": {"anions_around": 5.588, "median_bond_angstrom": 2.127}}, "largest_force_left_ev_angstrom": 0.059, "structure_from_learned_potential": {"lattice_angstrom": [[11.891, 0.0, 0.0], [0.0, 11.891, 0.0], [0.0, 0.0, 11.891]], "sites_fractional": [["N", 0.1436, 0.7237, 0.4436], ["B", 0.4538, 0.2427, 0.1312], ["B", 0.588, 0.7638, 0.7411], ["O", 0.2716, 0.4998, 0.7666], ["O", 0.8951, 0.6265, 0.7495], ["B", 0.3385, 0.0111, 0.6751], ["B", 0.8612, 0.5823, 0.6499], ["B", 0.3103, 0.7229, 0.8827], ["N", 0.3942, 0.9572, 0.2447], ["O", 0.5335, 0.9995, 0.9178], ["O", 0.8644, 0.452, 0.9346], ["B", 0.7312, 0.153, 0.7646], ["O", 0.2163, 0.5783, 0.2594], ["O", 0.3956, 0.547, 0.4181], ["O", 0.8423, 0.9406, 0.1089], ["N", 0.3648, 0.6094, 0.6128], ["N", 0.8436, 0.0221, 0.5505], ["B", 0.2269, 0.0958, 0.3623], ["B", 0.424, 0.721, 0.5928], ["N", 0.4039, 0.6698, 0.9367], ["B", 0.9667, 0.5044, 0.9667], ["N", 0.3619, 0.4, 0.5503], ["N", 0.7115, 0.0581, 0.0052], ["O", 0.6789, 0.982, 0.2297], ["O", 0.8603, 0.5965, 0.1542], ["B", 0.3706, 0.518, 0.5305], ["Sc", 0.2122, 0.8882, 0.7792], ["O", 0.2448, 0.5678, 0.0084], ["O", 0.2794, 0.701, 0.7715], ["Sc", 0.5789, 0.59, 0.3482], ["O", 0.2395, 0.1355, 0.9121], ["O", 0.5367, 0.2123, 0.4687], ["O", 0.0518, 0.4449, 0.0117], ["B", 0.6904, 0.9364, 0.3452], ["O", 0.2375, 0.7972, 0.9316], ["N", 0.6257, 0.0602, 0.5746], ["B", 0.2915, 0.9169, 0.2911], ["N", 0.3032, 0.1451, 0.2821], ["O", 0.4265, 0.5296, 0.0873], ["B", 0.5875, 0.4522, 0.8511], ["B", 0.3005, 0.2614, 0.2517], ["O", 0.7041, 0.7912, 0.7317], ["Sc", 0.3505, 0.4639, 0.2343], ["B", 0.791, 0.3422, 0.1921], ["O", 0.4005, 0.0207, 0.5798], ["O", 0.1914, 0.2922, 0.6633], ["N", 0.8058, 0.1449, 0.6855], ["B", 0.7642, 0.4315, 0.9798], ["B", 0.5579, 0.1621, 0.5669], ["B", 0.7074, 0.7588, 0.8462], ["O", 0.4695, 0.7018, 0.2865], ["B", 0.1333, 0.7723, 0.5415], ["Sc", 0.0931, 0.837, 0.325], ["B", 0.022, 0.4735, 0.5777], ["O", 0.0895, 0.3041, 0.8287], ["B", 0.3266, 0.2007, 0.8839], ["O", 0.2621, 0.3431, 0.3252], ["O", 0.9032, 0.0096, 0.9343], ["B", 0.8888, 0.6617, 0.8598], ["O", 0.7724, 0.2347, 0.2198], ["O", 0.9898, 0.9342, 0.4377], ["N", 0.8031, 0.73, 0.9093], ["N", 0.5147, 0.7681, 0.6501], ["Sc", 0.1252, 0.131, 0.7899], ["O", 0.0907, 0.4418, 0.4937], ["B", 0.1325, 0.6372, 0.2246], ["O", 0.1275, 0.8346, 0.6294], ["B", 0.6279, 0.0641, 0.9202], ["B", 0.5273, 0.1811, 0.7755], ["N", 0.5866, 0.7446, 0.863], ["B", 0.7387, 0.0662, 0.5909], ["B", 0.3897, 0.0738, 0.2339], ["O", 0.674, 0.5552, 0.2092], ["O", 0.0093, 0.8448, 0.9928], ["Sc", 0.2065, 0.3282, 0.4901], ["O", 0.3204, 0.3172, 0.885], ["N", 0.3801, 0.9523, 0.7782], ["O", 0.5524, 0.2794, 0.0838], ["O", 0.5199, 0.2226, 0.6669], ["N", 0.6548, 0.463, 0.9381], ["O", 0.5152, 0.4345, 0.7759], ["N", 0.3555, 0.3035, 0.1534], ["O", 0.1723, 0.1588, 0.4444], ["O", 0.7506, 0.5594, 0.6256], ["O", 0.6157, 0.4788, 0.4961], ["Sc", 0.6562, 0.147, 0.1451], ["B", 0.7486, 0.9047, 0.168], ["N", 0.2099, 0.976, 0.3629], ["Sc", 0.3679, 0.3612, 0.7189], ["B", 0.9981, 0.9383, 0.9289], ["Sc", 0.1283, 0.0174, 0.5356], ["O", 0.3882, 0.7856, 0.5019], ["O", 0.8005, 0.9291, 0.3749], ["O", 0.0764, 0.9713, 0.851], ["Sc", 0.1135, 0.7058, 0.0121], ["Sc", 0.5258, 0.8341, 0.2083], ["O", 0.5242, 0.7836, 0.0553], ["O", 0.2565, 0.8095, 0.2645], ["O", 0.941, 0.5548, 0.569], ["O", 0.0124, 0.1076, 0.6429], ["O", 0.695, 0.6502, 0.451], ["Sc", 0.5784, 0.4506, 0.1103], ["O", 0.7511, 0.3752, 0.0832], ["Sc", 0.5039, 0.3699, 0.4444], ["Sc", 0.3158, 0.6977, 0.3774], ["B", 0.1018, 0.3409, 0.7206], ["B", 0.4421, 0.0247, 0.8457], ["O", 0.8221, 0.4288, 0.2589], ["N", 0.6359, 0.1502, 0.8266], ["Sc", 0.5194, 0.9109, 0.5433], ["N", 0.0618, 0.7127, 0.1845], ["B", 0.7894, 0.5329, 0.2096], ["O", 0.723, 0.7976, 0.1723], ["B", 0.8795, 0.9583, 0.4543], ["B", 0.6922, 0.5647, 0.5255], ["B", 0.3604, 0.5893, 0.0131], ["B", 0.3058, 0.5982, 0.7177], ["N", 0.9772, 0.6236, 0.9399], ["N", 0.221, 0.0376, 0.6787], ["O", 0.5969, 0.8948, 0.3873], ["O", 0.0285, 0.4197, 0.6823], ["O", 0.5116, 0.4276, 0.2798], ["B", 0.819, 0.0055, 0.012], ["N", 0.429, 0.1519, 0.8368], ["Sc", 0.8698, 0.7378, 0.0705], ["O", 0.4745, 0.1313, 0.1721], ["B", 0.5097, 0.7352, 0.9548], ["B", 0.9034, 0.0922, 0.6292], ["Sc", 0.1877, 0.4228, 0.9223]]}, "structure_after_r2scan": {"lattice_angstrom": [[11.798, 0.271, -0.46], [0.271, 11.93, -0.633], [-0.46, -0.633, 11.905]], "sites_fractional": [["N", 0.1376, 0.7519, 0.4328], ["B", 0.4344, 0.2287, 0.1195], ["B", 0.5856, 0.7805, 0.7627], ["O", 0.2935, 0.535, 0.7416], ["O", 0.889, 0.6208, 0.7704], ["B", 0.3209, 0.9993, 0.6772], ["B", 0.8509, 0.586, 0.6634], ["B", 0.3229, 0.7234, 0.8883], ["N", 0.3659, 0.9592, 0.2262], ["O", 0.5298, 0.9992, 0.9165], ["O", 0.8672, 0.4172, 0.9567], ["B", 0.7327, 0.146, 0.7729], ["O", 0.2097, 0.5746, 0.2566], ["O", 0.3939, 0.5476, 0.4045], ["O", 0.8773, 0.0186, 0.1294], ["N", 0.3826, 0.6302, 0.5983], ["N", 0.843, 0.0384, 0.5501], ["B", 0.2047, 0.1145, 0.339], ["B", 0.4428, 0.7339, 0.5855], ["N", 0.4039, 0.6684, 0.9618], ["B", 0.9689, 0.4753, 0.9823], ["N", 0.3684, 0.4165, 0.5367], ["N", 0.7127, 0.0502, 0.0065], ["O", 0.7278, 0.9728, 0.2405], ["O", 0.8576, 0.5936, 0.2004], ["B", 0.3783, 0.5307, 0.5171], ["Sc", 0.2028, 0.8715, 0.7756], ["O", 0.2436, 0.5558, 0.0005], ["O", 0.3342, 0.7272, 0.7739], ["Sc", 0.5669, 0.5831, 0.3441], ["O", 0.2505, 0.1846, 0.9144], ["O", 0.5218, 0.2151, 0.475], ["O", 0.0612, 0.4187, 0.0263], ["B", 0.6984, 0.9127, 0.3332], ["O", 0.2287, 0.7826, 0.9222], ["N", 0.6235, 0.0647, 0.5676], ["B", 0.269, 0.9253, 0.2761], ["N", 0.278, 0.1533, 0.2602], ["O", 0.4278, 0.5068, 0.0758], ["B", 0.596, 0.4553, 0.8498], ["B", 0.2816, 0.2676, 0.2335], ["O", 0.7004, 0.8141, 0.782], ["Sc", 0.3487, 0.4661, 0.2225], ["B", 0.7832, 0.3243, 0.1994], ["O", 0.4004, 0.0063, 0.6008], ["O", 0.2063, 0.3166, 0.6467], ["N", 0.8037, 0.159, 0.6979], ["B", 0.7649, 0.4029, 0.9914], ["B", 0.5524, 0.1676, 0.5698], ["B", 0.7001, 0.7546, 0.8783], ["O", 0.4424, 0.6744, 0.2647], ["B", 0.1233, 0.7586, 0.5417], ["Sc", 0.0709, 0.8458, 0.3051], ["B", 0.0177, 0.4866, 0.5835], ["O", 0.1066, 0.3051, 0.8097], ["B", 0.3429, 0.2239, 0.8691], ["O", 0.2555, 0.3575, 0.3095], ["O", 0.9035, 0.0114, 0.9334], ["B", 0.8767, 0.6406, 0.8846], ["O", 0.748, 0.2291, 0.233], ["O", 0.982, 0.9491, 0.4313], ["N", 0.793, 0.7087, 0.942], ["N", 0.5235, 0.7926, 0.6589], ["Sc", 0.1316, 0.1234, 0.7863], ["O", 0.0899, 0.4708, 0.5007], ["B", 0.1308, 0.6303, 0.2057], ["O", 0.1178, 0.7715, 0.6484], ["B", 0.6296, 0.0539, 0.9158], ["B", 0.5287, 0.172, 0.773], ["N", 0.5778, 0.7351, 0.8732], ["B", 0.7369, 0.0752, 0.5918], ["B", 0.3642, 0.0742, 0.216], ["O", 0.6717, 0.5354, 0.2162], ["O", 0.0147, 0.84, 0.9639], ["Sc", 0.2057, 0.3539, 0.4766], ["O", 0.347, 0.3387, 0.8675], ["N", 0.3487, 0.9649, 0.792], ["O", 0.5348, 0.2536, 0.0789], ["O", 0.5191, 0.2251, 0.675], ["N", 0.6559, 0.4408, 0.9461], ["O", 0.529, 0.4579, 0.7634], ["N", 0.3322, 0.297, 0.133], ["O", 0.1584, 0.1861, 0.4249], ["O", 0.738, 0.571, 0.6341], ["O", 0.6159, 0.4774, 0.486], ["Sc", 0.6439, 0.1221, 0.1511], ["B", 0.8364, 0.9468, 0.1968], ["N", 0.1855, 0.9958, 0.3379], ["Sc", 0.3708, 0.3891, 0.7079], ["B", 0.0007, 0.9397, 0.9204], ["Sc", 0.1128, 0.052, 0.5086], ["O", 0.4168, 0.7826, 0.4836], ["O", 0.785, 0.8927, 0.4109], ["O", 0.0795, 0.9802, 0.853], ["Sc", 0.1099, 0.6954, 0.9903], ["Sc", 0.4792, 0.8152, 0.2079], ["O", 0.5604, 0.7605, 0.0759], ["O", 0.2475, 0.8119, 0.2624], ["O", 0.927, 0.5625, 0.5808], ["O", 0.0106, 0.1396, 0.6417], ["O", 0.6663, 0.6585, 0.4672], ["Sc", 0.5755, 0.4221, 0.1052], ["O", 0.7498, 0.3425, 0.0851], ["Sc", 0.5009, 0.3674, 0.4322], ["Sc", 0.3031, 0.7016, 0.3744], ["B", 0.1133, 0.3492, 0.7086], ["B", 0.4341, 0.0297, 0.8489], ["O", 0.8287, 0.4138, 0.2643], ["N", 0.6374, 0.1278, 0.8235], ["Sc", 0.526, 0.9123, 0.5408], ["N", 0.0647, 0.7066, 0.1598], ["B", 0.7896, 0.5185, 0.229], ["O", 0.8959, 0.8517, 0.2172], ["B", 0.8728, 0.9571, 0.46], ["B", 0.6775, 0.571, 0.5314], ["B", 0.3587, 0.5781, 0.0128], ["B", 0.3368, 0.6246, 0.7056], ["N", 0.9682, 0.592, 0.9593], ["N", 0.1992, 0.0142, 0.6535], ["O", 0.5919, 0.8815, 0.3393], ["O", 0.0282, 0.4223, 0.6752], ["O", 0.5084, 0.4145, 0.2686], ["B", 0.8315, 0.0267, 0.0186], ["N", 0.4318, 0.1506, 0.8283], ["Sc", 0.8849, 0.7042, 0.1002], ["O", 0.4526, 0.1225, 0.1647], ["B", 0.5187, 0.7195, 0.9706], ["B", 0.9018, 0.1156, 0.6328], ["Sc", 0.2014, 0.3635, 0.9619]]}, "run_times": ["r²SCAN and HSE06 on the channel's crystal in our DFT code (4 atoms): 11 s on 16 vCPUs (Intel Xeon).", "melt, quench and vibrations of the glass with PET-MAD, 6 runs (129 atoms): 2,625 to 3,085 s each on 4 vCPUs (AMD EPYC).", "r²SCAN relaxation of the glass in our DFT code, 6 runs (129 atoms): 164 to 560 s each on 16 vCPUs (AMD EPYC, Intel Xeon).", "levels of the glass in our DFT code, once with HSE06 and twice with dielectric-dependent PBE0, 6 runs (129 atoms): 253 to 499 s each on 16 vCPUs (AMD EPYC).", "melt and quench of the insulator on the channel with PET-MAD, 10 runs (314 atoms): 795 to 2,002 s each on 16 vCPUs (AMD EPYC, Intel Xeon).", "r²SCAN relaxation of the stack in our DFT code, 10 runs (404 atoms): 683 to 1,502 s each on 16 vCPUs (AMD EPYC, Intel Xeon)."]}